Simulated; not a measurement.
{"formula": "Ba3Sr3Sb4As2", "space_group": "P-62m", "property": "orbital make-up of the electronic states", "method": {"name": "r²SCAN+rVV10, with Löwdin's projections of the states", "program": "our DFT code", "known_error": "In our tests on 61 crystals, our DFT code and VASP agreed within 0.05 eV on a centre and 1 point on a share nine times in ten, but another choice of orbitals often changes a share by 10 to 60% of itself, and typically moves a centre by 0.1 eV, or by 0.3 for an early metal's d and 0.7 for a metal's p."}, "notes": ["Our DFT code projects the states on free atoms' orbitals, made orthogonal by Löwdin's method, and our own script averages over energy, so counts and shares are approximate.", "A shell's centre is the mean energy of the middle 80% of its filled states, over all its element's atoms, and its marks are the means around their 10% and 90% points. Its count includes its share of the bonds, so a formally empty shell has one too.", "Energies are from the valence-band top, and states are counted down to −17 eV. A shell may have gaps between its marks, so its centre is a mean and needn't be a level. Weight in a distant band can pull a mark far out, and the centre too.", "The shares of the highest filled and the lowest empty state are means over any states that are degenerate with them. Those within 0.3 eV can differ, since a flatter band nearby can outweigh that state.", "The rest of the states lies in shells that aren't named, such as most elements' outer s, or in no orbital, as between the atoms. Most metals' empty p shells aren't projected on, so their neighbours' counts and shares take in part of that weight.", "The empty d shells of Ba and Sr are projected on for the shares, and not for the counts.", "The d shells of Ba and Sr are wide enough to take in part of the neighbours' states, so their weight in the filled states can be too high.", "These states are calculated without spin–orbit coupling, which would split Ba 5p and Sb 5p, and could mix or swap the make-up of the band edges.", "The remaining notes are on the crystal's structure and ground state.", "With spin–orbit coupling a gap in r²SCAN+rVV10 is usually too narrow, so it needn't be nearer the real one than the gap without."], "caution": "The crystal's structure or ground state is in some doubt; see the notes after the results.", "structure": {"cell": {"a": 8.84, "c": 6.693}, "sites": [["Ba", "3f", 0.3414, 0, 0], ["Sr", "3g", 0.6992, 0, 0.5], ["Sb", "4h", "1/3", "2/3", 0.2867], ["As", "2e", 0, 0, 0.1951]], "relaxed_in": "r²SCAN+rVV10", "starting_structure": "a calculated one from the Open Quantum Materials Database"}, "values": {"filled_shells": {"Ba 5p": {"electrons_per_atom": 6.0, "centre_eV": -13.33, "lower_mark_eV": -13.5, "upper_mark_eV": -12.8}, "Sb 5s": {"electrons_per_atom": 1.8, "centre_eV": -8.51, "lower_mark_eV": -9.7, "upper_mark_eV": -6.5}, "Sb 5p": {"electrons_per_atom": 4.5, "centre_eV": -1.61, "lower_mark_eV": -3.6, "upper_mark_eV": -0.5}, "As 4s": {"electrons_per_atom": 1.8, "centre_eV": -9.92, "lower_mark_eV": -11.7, "upper_mark_eV": -8.8}, "As 4p": {"electrons_per_atom": 4.5, "centre_eV": -1.87, "lower_mark_eV": -3.9, "upper_mark_eV": -0.9}}, "shares_within_0.3_eV_of_the_valence_band_top_percent": {"Sb 5p": 66, "Ba 5d": 12, "Sr 4d": 12, "As 4p": 8, "the rest": 2}, "shares_within_0.3_eV_of_the_conduction_band_bottom_percent": {"As 4p": 48, "Sr 4d": 25, "As 4s": 10, "Sb 5p": 3, "Ba 5d": 3, "Sb 5s": 1, "the rest": 10}, "shares_of_the_highest_filled_state_percent": {"Sb 5p": 68, "Sr 4d": 11, "As 4p": 10, "Ba 5d": 10, "the rest": 2}, "shares_of_the_lowest_empty_state_percent": {"As 4p": 45, "Sr 4d": 24, "As 4s": 12, "Sb 5s": 2, "Ba 5d": 2, "Sb 5p": 1, "the rest": 14}}, "ground_state": {"method": "r²SCAN+rVV10", "program": "our DFT code", "energy_above_hull_meV_per_atom": 40, "magnetic_order": "none"}, "notes_on_the_results": {"notes": ["The highest energy at which Ba 5p holds most of the states is −13.21 eV, and the next band begins 2.25 eV above that.", "The remaining notes are on the crystal's structure and ground state.", "In r²SCAN+rVV10, a gap as narrow as this crystal's is often half the real one, or less."]}, "run_times": {"this_property": ["Our DFT code, r²SCAN+rVV10 single point with density of states, 2 runs (12 atoms, 80 k-points, 576-point k-mesh for the density of states): 22 to 64 s each on 16 vCPUs.", "Of these, the runs added for the analysis of the shells (methods run: r²SCAN+rVV10) used 5.9 vCPU-minutes.", "Of these, the runs added for the analysis of the band edges (methods run: r²SCAN+rVV10) used 17 vCPU-minutes.", "A calculation may also rest on runs that weren't added for it."]}}